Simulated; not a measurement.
{"formula": "CH3NH3SnI3", "space_group": "Pm", "property": "refractive index and optical absorption", "method": {"name": "r²SCAN with spin–orbit coupling, by independent particles, with the shift that would give HSE06's gap without the coupling, and without excitons, local fields or phonons", "program": "dft", "known_error": "In our tests it missed 15 measured gaps of compounds of Tl, Pb or Bi by 0.4 eV on average, mostly too low, and eight refractive indices were 4% too high."}, "notes": ["Each transition is smeared by 0.1 eV, which limits how well an onset is placed.", "Local fields, which are strong in a molecule or a molecular ion, would lower the index most along its bonds, and can halve the birefringence.", "If this is a halide perovskite, its gap with the coupling is far too narrow: in our tests by 0.5 eV with germanium, and in static cubic cells by 1.1 to 2.1 with tin and 1.5 with lead.", "The remaining notes are on the crystal's structure and ground state.", "Another structure of this formula may hold other molecules, as an isomer does, and then isn't a form of the same compound.", "The ground state's two gaps alone don't show whether spin–orbit coupling has inverted the bands.", "With spin–orbit coupling a gap in r²SCAN+rVV10 is usually too narrow, unless the bands are inverted, so it needn't be nearer the real one than the gap without."], "caution": "The crystal's structure or ground state is in some doubt; see the notes after the results.", "structure": {"cell": {"a": 6.243, "b": 6.178, "c": 6.251, "beta": 93.44}, "sites": [["N", "1a", 0, 0, 0], ["H", "1a", 0.1607, 0, 1.0434], ["H", "1a", 0.6985, 0, 0.1332], ["H", "2c", 0.9703, 0.1347, 0.9055], ["H", "2c", 0.9039, 0.1447, 0.2841], ["Sn", "1b", 0.4181, 0.5, 0.6261], ["C", "1a", 0.8665, 0, 0.19], ["I", "1a", 0.4337, 0, 0.6406], ["I", "1b", 0.3799, 0.5, 0.152], ["I", "1b", 0.9073, 0.5, 0.6695]], "relaxed_in": "r²SCAN+rVV10", "starting_structure": "a calculated one from the Alexandria database"}, "values": {"refractive_index_at_long_wavelengths": 2.85, "electronic_permittivity": 8.14, "refractive_index_at_589_nm": 2.81, "refractive_index_at_589_nm_by_polarisation": {"at 12° from a": 2.78, "along b": 2.9, "at 16° from c": 2.76}, "birefringence_at_long_wavelengths": 0.3, "birefringence_at_589_nm": 0.142, "abbe_number": null, "onset_of_direct_absorption_at_1_per_μm_eV": 0.48, "onset_above_band_gap_eV": 0.01, "onset_of_direct_absorption_at_10_per_μm_eV": 1.61, "direct_absorption_at_589_nm_per_μm": 23, "efficiency_of_an_ideal_solar_cell_0.5_μm_thick_by_direct_absorption_percent": 11.8}, "ground_state": {"method": "r²SCAN+rVV10", "program": "dft", "energy_above_hull_meV_per_atom": 41, "magnetic_order": "none"}, "notes_on_the_results": {"notes": ["Every transition is moved up by 0.21 eV, which without the coupling would make the least direct gap 0.80 eV, as in HSE06. The coupling narrows r²SCAN's least direct gap by 0.32 eV, to 0.27 eV, which the shift makes 0.48 eV. It narrows r²SCAN's band gap by 0.32 eV, and the same change turns the 0.79 eV in HSE06 into 0.48 eV.", "All polarisations reach 1 per μm together, at 0.48 eV.", "Up to 7 eV, the mean ε₂, smoothed by 0.1 eV, has peaks of 6.4 at 2.4 eV and 4.0 at 3.9 eV.", "Light of 589 nm lies above the direct gap, so the index there is the real part of a complex one, which we haven't tested and which can change fast with the wavelength. The mean index doesn't rise from 656 nm to 486, where it is 2.95 and 2.45, so it has no Abbe number.", "Sunlight (AM1.5G) offers 66.8 mA/cm² above the band gap of 0.48 eV, of which a film 500 nm thick on a mirror, with no reflection at its front, absorbs 58.8. With only the radiative loss of a perfect absorber with that gap, a film's efficiency would be 11.8%.", "Without the coupling, by the same functional and shift, absorption would reach 1 per μm at 0.80 eV, which is 0.01 eV above its band gap of 0.79 eV; the spread between polarisations would be 0.21 eV; at 589 nm the absorption would be 23 per μm and the index 2.92; a film's efficiency would be 24.0%.", "The remaining notes are on the crystal's structure and ground state.", "The crystal's relaxation moved far from the starting structure.", "The crystal's strongest bonds, judged by their lengths, formed layers before its relaxation, and now form a three-dimensional network.", "Another structure of this formula, one from the Materials Project in space group Pnma, lies 5 meV per atom below the crystal.", "At its size, the gap in r²SCAN+rVV10 is typically 20 to 40% too narrow, by our tests, and can be under half the real one."]}, "run_times": {"this_property": ["r²SCAN single point, 2 runs (12 atoms): 13 s (36 k-points) and 31 s (150 k-points) on 4 vCPUs (Intel Xeon).", "r²SCAN single point with band energies (12 atoms, 96 k-points, bands at 180 k-points): 6 s on 16 vCPUs (AMD EPYC).", "r²SCAN single point with band energies, 4 runs (12 atoms, 96 k-points): from 18 s (bands at 5 k-points) to 25 s (bands at 15 k-points) on 4 vCPUs (Intel Xeon), summing to 91 s.", "HSE06 single point with band energies (12 atoms, 72 k-points, bands at 3 k-points): 32 s on 16 vCPUs (Intel Xeon).", "r²SCAN+SOC single point with band energies (12 atoms, 72 k-points, with a search for the band edges over many further k-points): 26 s on 16 vCPUs (Intel Xeon).", "r²SCAN+SOC single point with independent-particle optics (12 atoms, 224 k-points, 1,792-point k-mesh for the optics, 174 bands): 8.8 min on 16 vCPUs (Intel Xeon).", "r²SCAN single point with independent-particle optics (12 atoms, 224 k-points, 1,792-point k-mesh for the optics, 87 bands): 97 s on 16 vCPUs (Intel Xeon).", "r²SCAN single point with independent-particle optics (12 atoms, 128 k-points, 87 bands, k·p interpolation between the k-points): 77 s on 4 vCPUs (Intel Xeon).", "Together these used 3.3 vCPU-hours."]}}